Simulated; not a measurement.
{"formula": "ZnSnSb2", "space_group": "I-42d", "property": "surface energy and band edges", "of": {"face": "(0 0 1)", "termination": "half a plane of Sb, with ZnSn at 1.57 Å beneath it as cut"}, "method": {"name": "r²SCAN+rVV10 on a slab, with HSE06 for the band edges that are marked so", "program": "dft", "known_error": "In our tests on ten faces, ionisation energies were on average 0.4 eV off in HSE06 and 0.8 in r²SCAN, and up to 1.1 and 1.7 too low (MgO), and seven faces' affinities 0.3 and 0.4 eV off on average, and up to 0.9 and 1.2; the surface energy is untested."}, "notes": ["The cut leaves half of one plane on each side, and a face that ends in a whole plane can have very different values.", "The cut breaks 5.1 Sn–Sb (2.82 Å) and 5.1 Zn–Sb (2.63 Å) bonds per nm², for the two new faces together.", "The slab is bare and stoichiometric. A learned potential (PET-OMat) chose its cut and starting positions, from which r²SCAN+rVV10 relaxed it, with its middle held. A reconstruction may have been missed.", "The remaining notes are on the crystal's structure and ground state.", "With spin–orbit coupling a gap in r²SCAN+rVV10 is usually too narrow, so it needn't be nearer the real one than the gap without."], "caution": "Some of these results are doubtful; see the notes after them.", "values": {"surface_energy_J_per_m2": 0.71, "ionisation_energy_eV": 4.64, "electron_affinity_eV": 4.39, "ionisation_energy_hse06_eV": 4.77, "electron_affinity_hse06_eV": 4.2, "gap_at_face_eV": 0.25, "tensile_surface_stress_averaged_over_directions_N_per_m": 0.7, "outer_atoms_move_out_from_slab_middle_A": {"Sb": 0.12}}, "structure": {"cell": {"a": 6.28, "c": 12.601}, "sites": [["Zn", "4a", 0, 0, 0], ["Sn", "4b", 0, 0, 0.5], ["Sb", "8d", 0.2233, 0.25, 0.125]], "relaxed_in": "r²SCAN+rVV10", "starting_structure": "a calculated one from the Materials Project", "slab": {"atoms": 48, "thickness_A": 18.9, "surface_cell": {"a": 6.28, "b": 12.56, "gamma": 90.0}}}, "ground_state": {"method": "r²SCAN+rVV10", "program": "dft", "energy_above_hull_meV_per_atom": 0, "magnetic_order": "none"}, "notes_on_the_results": {"notes": ["Relaxing forms new Sb–Sb bonds of 2.91 Å.", "It moves Sn atoms by up to 1.3 Å, so the values are of a face that has rearranged, and may no longer end as it was cut.", "The values leave out spin–orbit coupling, which takes the crystal's gap from 0.25 to 0.00 eV, and can move both band edges. If it inverts the bands, the real face may have states that cross the gap.", "Another cut of this face, which the learned potential puts about as low or lower, wasn't calculated to the end or failed a check.", "The remaining notes are on the crystal's structure and ground state.", "In r²SCAN+rVV10, a gap as narrow as this crystal's is often half the real one, or less."]}, "run_times": {"this_property": ["The learned potential PET-OMat, screening and relaxations of candidate slabs, 3 runs (at most 128 atoms): from 30 s (1 face) to 3.8 min (13 faces) on 16 vCPUs (Intel Xeon), summing to 5.3 min.", "r²SCAN+rVV10 relaxation in a fixed cell, 12 runs (cell with vacuum): from 2.8 min (24 atoms, 9 k-points, 3 steps) to 77 min (64 atoms, 18 k-points, 5 steps) on 16 vCPUs, summing to 4.1 h.", "r²SCAN+rVV10 single point, 24 runs: from 27 s (24 atoms, 12 k-points, cell with vacuum) to 37 min (48 atoms, 49 k-points, cell with vacuum) on 16 vCPUs, summing to 2.0 h.", "r²SCAN+rVV10 single point, 3 runs: from 39 s (8 atoms, 120 k-points) to 54 s (16 atoms, 60 k-points) on 4 vCPUs, summing to 2.3 min.", "r²SCAN+rVV10 single point, 2 runs (64 atoms, 36 k-points, cell with vacuum): 5.8 to 10 min each on 32 vCPUs.", "r²SCAN+rVV10 single point with band energies, 3 runs (cell with vacuum): from 8.9 min (40 atoms, 16 k-points, bands at 20 k-points) to 26 min (64 atoms, 10 k-points, bands at 14 k-points) on 16 vCPUs (AMD EPYC), summing to 49 min.", "r²SCAN+rVV10 single point with band energies (8 atoms, 75 k-points, bands at 1 k-point): 24 s on 4 vCPUs (AMD EPYC).", "HSE06 single point with band energies, 2 runs (8 atoms, 75 k-points, bands at 3 k-points): 48 to 52 s each on 16 vCPUs (AMD EPYC).", "HSE06 single point, 3 runs (cell with vacuum): from 14 min (24 atoms, 9 k-points) to 36 min (32 atoms, 6 k-points) on 16 vCPUs, summing to 69 min.", "HSE06 single point (48 atoms, 8 k-points, cell with vacuum): 43 min on 32 vCPUs (AMD EPYC).", "HSE06 single point, unfinished (48 atoms, 6 k-points, cell with vacuum): 5.0 h on 32 vCPUs (Intel Xeon).", "Together these used 322 vCPU-hours.", "These runs were for 6 cuts of its faces together."]}}